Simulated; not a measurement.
{"material": "amorphous Si₉₃Ti₇ oxynitride with 40% N", "family": "silicate, aluminate and oxynitride glasses", "design": {"Al": 0, "Mg": 0, "Sr": 0, "La": 0, "Y": 0, "Sc": 0, "Ta": 0, "Ti": 7, "nitrogen": 40}, "nominal_atomic_percent": {"Si": 34.88, "Ti": 2.62, "O": 37.5, "N": 25.0}, "method": "A learned potential (a NEP fitted to r²SCAN) cooled 16 melts of about 400 atoms from 4222 K at 7 K/ps in LAMMPS. Anions were kept from pairing in the melts, and any percentage of N in the name is of the anions. The densities and neighbours are the potential's, at 300 K, over the 16 that stayed amorphous. The mean coordination counts the anions around a cation, which lie within 2.1 Å of Si and 2.55 Å of Ti, or 0.1 Å more for nitrogen. The neighbours are counted in the same way. The rest are means over small cells, which the potential quenched faster. r²SCAN in the DFT code relaxed the atoms without spin, in a cell whose volume the potential had set, and HSE06 was run on the result. A gap lies between a cell's highest filled and lowest empty levels at Γ, so tail and defect states count. The formation energy is from the elements' crystals and O₂ and N₂ molecules, with no correction. The quench is many orders of magnitude faster than any real melt's, and the glass has no hydrogen or pores, so a deposited film may be denser or lighter. This composition may crystallise, unmix or lose nitrogen when it is really melted.", "check_against_measurements": {"summary": "This method's density was compared with 56 measurements on bulk silicate, aluminate and oxynitride glasses, of which 23 were new after the potential's last refit. It was 4% low on average and 11% low at worst, in the only glass with Ta, and a change between two glasses was off by 3.7% (root mean square). Only one glass had Ti, and every one with nitrogen also had Mg, Sr, Sc, Y or La. The number density is the same quantity over the known mean mass, so it has the same errors. No deposited film was compared, and nor was any gap, formation energy or coordination number.", "properties": {"density": {"bar": "met", "least_change_taken_as_resolved": "8%"}, "number density": {"bar": "met", "least_change_taken_as_resolved": "8%"}}}, "density_g_per_cm3": {"mean": 2.692, "standard_error": 0.01}, "atoms_per_nm3": {"mean": 78.867, "standard_error": 0.288}, "mean_coordination": {"mean": 4.052, "standard_error": 0.006}, "formation_energy_ev_per_atom": {"mean": -2.066, "standard_error": 0.009}, "r2scan_gap_ev": {"mean": 1.717, "standard_error": 0.21}, "hse06_gap_ev": {"mean": 2.839, "standard_error": 0.24}, "each_glass_density_g_per_cm3": [2.74, 2.763, 2.67, 2.67, 2.654, 2.704, 2.707, 2.614, 2.7, 2.732, 2.712, 2.716, 2.649, 2.73, 2.654, 2.65], "neighbours": {"Si": {"O": {"number": 2.033, "distance_angstrom": 1.636}, "N": {"number": 1.972, "distance_angstrom": 1.74}}, "Ti": {"O": {"number": 2.327, "distance_angstrom": 1.946}, "N": {"number": 2.345, "distance_angstrom": 2.013}}}, "small_cells": {"asked": 6, "relaxed": 6, "with_hse06": 6, "whose_relaxation_ended_early": 0, "with_crystalline_order": 0}, "run_times": ["a learned potential's quench at 7 K/ps in LAMMPS, 4 melts to a run, 4 runs (400 atoms): 7,443 to 7,630 s each on 4 vCPUs (AMD EPYC).", "a learned potential's quench of 6 small cells in LAMMPS (80 atoms): 366 s on 4 vCPUs (AMD EPYC).", "r²SCAN relaxation, 6 runs (80 atoms): 34 to 71 s each on 16 vCPUs (Intel Xeon).", "r²SCAN single point, 6 runs (80 atoms): 6 to 10 s each on 16 vCPUs (Intel Xeon).", "HSE06 single point, 6 runs (80 atoms): 18 to 31 s each on 16 vCPUs (Intel Xeon)."]}